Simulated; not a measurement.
{"formula": "Y3Mg3IrPt2", "space_group": "P-62m", "property": "plasma frequency and Fermi velocity", "method": {"name": "r²SCAN", "program": "The DFT code and BoltzTraP2 26.3.1", "known_error": "In our tests on 28 metals, its plasma frequencies missed the measured ones by 13% in the median and were mostly too high, most of all in the magnets Fe and FeSn, at 1.7 and 2.6 times the measured."}, "notes": ["BoltzTraP2 interpolated the bands from 252 irreducible k-points. The sums over the Fermi surface are at 300 K, without spin–orbit coupling. The plasma frequency is Drude's, unscreened. All electrons are taken to have one mean free path λ, which isn't calculated. Correlations that make electrons heavier are left out."], "values": {"plasma_frequency_eV": 3.05, "rms_fermi_velocity_1e5_m_per_s": 3.57, "resistivity_times_mean_free_path_1e-16_ohm_m2": 20.1, "lowest_plasma_frequency_eV": 2.41, "highest_plasma_frequency_eV": 4.04, "resistivity_times_mean_free_path_along_best_axis_1e-16_ohm_m2": 10.6, "resistivity_times_mean_free_path_along_worst_axis_1e-16_ohm_m2": 36.4}, "structure": {"cell": {"a": 7.299, "c": 4.105}, "sites": [["Y", "3f", 0.4051, 0, 0], ["Mg", "3g", 0.758, 0, 0.5], ["Ir", "1a", 0, 0, 0], ["Pt", "2d", "1/3", "2/3", 0.5]], "relaxed_in": "r²SCAN", "starting_structure": "a calculated one from the Open Quantum Materials Database"}, "ground_state": {"method": "r²SCAN", "program": "dft", "energy_above_hull_meV_per_atom": 10, "magnetic_order": "none"}, "notes_on_the_results": {"notes": ["The plasma frequency is 2.41 eV in the ab plane and 4.04 along c, with a root mean square of 3.05. On their own k-mesh, these sums have 0.59 states per eV and atom at the Fermi level.", "The resistivity times λ is 36.4 × 10⁻¹⁶ Ω m² in the ab plane and 10.6 along c, with a harmonic mean of 20.1."]}, "run_times": {"this_property": ["r²SCAN single point with band energies (9 atoms, 360 k-points, bands at 48 k-points): 25 s on 4 vCPUs (AMD EPYC).", "r²SCAN single point with band energies, 4 runs (9 atoms, 360 k-points): from 11 s (bands at 108 k-points) to 18 s (bands at 320 k-points) on 16 vCPUs (AMD EPYC), summing to 55 s.", "BoltzTraP2, band interpolation and Boltzmann transport, 3 runs (9 atoms, 6 bands): from 5 s (48 irreducible k-points) to 5 s (252 irreducible k-points) on 4 vCPUs (AMD EPYC), summing to 15 s.", "Together these used 17 vCPU-minutes."]}}